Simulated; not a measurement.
{"material": "amorphous Ge₉Se₈₃S₈", "family": "infrared chalcogenide glasses", "design": {"base": "Se", "second": "S", "second_percent": 8, "third": "Ge", "third_percent": 9, "fourth": null, "fourth_percent": 0}, "nominal_atomic_percent": {"Ge": 9.0, "S": 8.0, "Se": 83.0}, "method": "One cell of this glass, which learned potentials quenched from the melt and DFT then relaxed. One cell's values scatter about the glass's. The melts were cooled under a load, which was chosen to bring six trial glasses near their measured densities. So fast a quench leaves more disorder than a real glass has, and the composition may really crystallise or unmix. VASP then calculated the cells in r²SCAN+rVV10 at one k-point, without spin. A learned potential proposes how the ions follow a strain or a field, and directions in which it slides are pinned. That can leave one cell's modulus a fifth too high. The moduli are Voigt's averages, an upper bound. Neighbours are counted within 0.4 Å of the sum of their covalent radii but not across four-membered rings, and their means are over the atoms. The mean bond length averages each kind of bond's median. The formation energy is from the elements' crystals and molecules, with no correction. The electrons' responses are plain r²SCAN's. The spectrum is of independent electrons on a finer mesh, with the empty bands raised by HSE06's shift. Tauc's line is fitted where α is 100,000 to 400,000 per cm. The index is at 1550 nm, from that spectrum alone. The index leaves out the defects' absorption, below the Tauc gap or under 0.25 eV in r²SCAN. A nearly gapless cell's index can be a fifth from the others'.", "check_against_measurements": {"summary": "Against measurements on chalcogenide films and glasses, this method's mean error, and its root-mean-square error in a change, were: density 3% low and 4% (32 cases, and 1 with no value); Young's modulus 14% low and 20% (32 cases); index 7% high and 11% (18 cases); dielectric constant κ 4% high and 24% (8 cases, and 2 with no value); Tauc gap 22% low and 29% (27 cases). Over amorphous materials of all sorts, they were 1% high and 2% for 50 bond lengths, and 1% high and 13% for 53 coordination numbers. Between like materials the Tauc gap did no better than predicting no change. There were too few cases to judge dielectric constant κ. No formation energy or thermal conductivity was compared.", "properties": {"density": {"bar": "met", "least_change_taken_as_resolved": "10%"}, "Young's modulus": {"bar": "missed, with an error in a change of 20%, against a bar of 13% and 44% for predicting no change", "least_change_taken_as_resolved": "22%"}, "refractive index": {"bar": "missed, with an error in a change of 11%, against a bar of 3.5% and 22% for predicting no change", "least_change_taken_as_resolved": "13%"}, "mean bond length": {"bar": "missed, with an error in a change of 2.7% among films, against a bar of 2% and 22% for predicting no change", "least_change_taken_as_resolved": "4%"}, "mean coordination number": {"bar": "missed, with an error in a change of 13% (15% among films), against a bar of 10% and 69% for predicting no change", "least_change_taken_as_resolved": "17%"}}, "failed": {"Tauc gap, between like materials": "an error in a change of 29%, against a bar of 9% and 24% for predicting no change"}}, "atoms_in_the_cell": {"Ge": 9, "S": 8, "Se": 83}, "density_g_per_cm3": 4.067, "youngs_modulus_gpa": 11.408, "mean_coordination": 2.18, "mean_bond_length_angstrom": 2.343, "formation_energy_ev_per_atom": 0.003, "bulk_modulus_gpa": 10.813, "shear_modulus_gpa": 4.308, "failures": [], "structure_from_the_learned_potential": {"cubic_cell_side_angstrom": 14.463, "positions_angstrom": {"Ge": [[6.454, 6.836, 4.241], [1.588, 2.955, 7.229], [4.304, 4.701, 5.922], [7.977, 12.094, 13.089], [10.686, 12.621, 0.748], [1.147, 1.554, 14.457], [9.36, 0.883, 13.35], [13.127, 12.152, 9.264], [10.979, 14.254, 8.359]], "S": [[6.157, 5.667, 9.541], [9.751, 6.847, 12.46], [6.115, 10.848, 12.946], [0.201, 14.372, 4.783], [3.828, 5.957, 14.0], [10.385, 2.751, 10.191], [11.116, 13.952, 13.459], [8.601, 11.847, 0.754]], "Se": [[6.923, 6.728, 0.529], [2.175, 6.36, 12.657], [5.457, 6.687, 6.375], [10.202, 11.878, 4.081], [8.475, 8.61, 8.008], [1.607, 2.946, 4.835], [6.704, 1.926, 1.195], [14.194, 4.205, 8.028], [11.437, 12.054, 7.572], [8.123, 7.964, 11.468], [11.605, 7.071, 11.166], [12.799, 10.818, 11.234], [7.328, 14.341, 12.681], [13.558, 3.922, 11.661], [5.488, 0.052, 9.817], [3.713, 11.387, 1.235], [14.024, 0.439, 1.367], [8.721, 7.534, 4.516], [3.68, 1.71, 2.315], [3.287, 0.618, 0.252], [3.579, 3.955, 8.043], [9.249, 6.307, 1.291], [7.526, 0.004, 4.038], [12.871, 4.901, 4.883], [0.06, 9.237, 8.517], [9.347, 2.627, 6.287], [12.261, 10.82, 0.731], [9.03, 1.975, 0.994], [10.048, 2.963, 12.394], [6.437, 8.832, 1.306], [1.172, 9.15, 14.264], [1.201, 9.121, 5.053], [14.43, 12.324, 4.105], [6.278, 4.746, 3.074], [2.818, 7.468, 10.648], [8.884, 14.411, 9.49], [8.288, 9.423, 5.812], [11.396, 1.801, 7.102], [13.453, 3.93, 1.646], [4.368, 3.877, 13.16], [12.934, 5.926, 12.718], [3.857, 12.944, 6.816], [12.764, 14.393, 9.958], [11.156, 9.159, 13.958], [9.949, 2.545, 4.033], [12.646, 7.0, 5.783], [4.649, 12.31, 13.745], [5.341, 10.09, 10.115], [2.332, 14.108, 11.709], [4.784, 9.533, 7.859], [9.413, 11.245, 11.378], [14.156, 0.087, 6.943], [3.826, 14.439, 3.934], [0.731, 11.467, 8.287], [12.5, 2.076, 0.594], [5.667, 13.227, 3.201], [1.439, 7.629, 1.613], [9.251, 4.346, 9.277], [6.53, 3.468, 13.736], [8.239, 12.178, 9.558], [11.819, 6.65, 8.037], [11.203, 13.621, 2.85], [0.617, 1.147, 12.142], [3.852, 1.323, 10.85], [10.144, 8.364, 1.583], [14.381, 8.363, 3.22], [0.73, 4.603, 10.145], [6.953, 3.638, 9.367], [1.673, 0.735, 8.029], [1.423, 11.259, 0.698], [6.39, 6.38, 11.612], [1.156, 3.87, 0.583], [10.855, 4.665, 3.581], [8.735, 13.117, 5.472], [2.349, 5.161, 4.641], [5.265, 0.236, 7.491], [14.461, 9.158, 10.864], [2.069, 11.194, 4.436], [3.188, 9.784, 10.994], [5.445, 11.238, 6.448], [5.102, 8.481, 3.224], [10.805, 8.733, 8.344], [5.869, 3.256, 4.883]]}}, "structure_relaxed_by_dft": {"cubic_cell_side_angstrom": 14.498, "positions_angstrom": {"Ge": [[6.444, 6.914, 4.256], [1.605, 2.98, 7.276], [4.31, 4.767, 5.944], [7.996, 12.15, 13.17], [10.708, 12.62, 0.815], [1.188, 1.53, 0.001], [9.419, 0.88, 13.509], [13.127, 12.114, 9.264], [10.998, 14.253, 8.373]], "S": [[6.25, 5.616, 9.482], [9.729, 6.909, 12.534], [6.114, 10.934, 12.967], [0.273, 14.395, 4.816], [3.835, 6.082, 14.018], [10.451, 2.688, 10.287], [11.159, 13.952, 13.555], [8.607, 11.873, 0.81]], "Se": [[6.863, 6.673, 0.473], [2.218, 6.283, 12.576], [5.246, 6.901, 6.307], [10.149, 11.86, 4.095], [8.431, 8.607, 8.063], [1.614, 2.874, 4.888], [6.809, 1.968, 1.316], [14.234, 4.247, 8.037], [11.496, 12.088, 7.505], [8.104, 7.983, 11.488], [11.576, 7.026, 11.204], [12.698, 10.605, 11.073], [7.4, 14.417, 12.756], [13.544, 3.884, 11.671], [5.512, 0.139, 9.801], [3.753, 11.428, 1.303], [14.081, 0.452, 1.385], [8.727, 7.521, 4.607], [3.842, 1.869, 2.211], [3.398, 0.706, 0.213], [3.598, 4.0, 8.076], [9.23, 6.279, 1.264], [7.544, 0.03, 4.119], [12.88, 4.931, 4.874], [0.155, 9.267, 8.405], [9.38, 2.643, 6.377], [12.248, 10.795, 0.775], [9.157, 2.068, 1.084], [10.011, 2.941, 12.502], [6.421, 8.802, 1.175], [1.333, 9.037, 14.275], [1.283, 9.137, 4.991], [0.043, 12.343, 4.156], [6.258, 4.812, 3.112], [2.886, 7.435, 10.589], [8.865, 14.38, 9.427], [8.231, 9.43, 5.87], [11.423, 1.814, 7.198], [13.508, 3.959, 1.547], [4.397, 3.937, 13.359], [12.967, 5.901, 12.712], [3.86, 13.144, 6.769], [12.717, 14.319, 10.051], [11.08, 9.171, 14.027], [9.976, 2.528, 4.111], [12.64, 7.038, 5.766], [4.667, 12.367, 13.84], [5.269, 10.163, 10.071], [2.378, 14.196, 11.717], [4.549, 9.713, 7.825], [9.442, 11.274, 11.467], [14.218, 0.151, 6.96], [3.888, 0.164, 3.875], [0.768, 11.531, 8.35], [12.571, 2.077, 0.526], [5.69, 13.338, 3.207], [1.422, 7.5, 1.638], [9.377, 4.299, 9.368], [6.581, 3.437, 13.843], [8.282, 12.121, 9.589], [11.752, 6.675, 7.986], [11.22, 13.609, 2.932], [0.616, 1.126, 12.195], [3.874, 1.394, 10.86], [10.03, 8.359, 1.606], [14.447, 8.439, 3.167], [0.719, 4.578, 10.175], [7.07, 3.592, 9.403], [1.663, 0.766, 8.125], [1.491, 11.14, 0.698], [6.409, 6.358, 11.556], [1.173, 3.877, 0.519], [10.832, 4.667, 3.634], [8.708, 13.108, 5.524], [2.388, 5.068, 4.571], [5.288, 0.356, 7.468], [14.426, 8.992, 10.711], [2.158, 11.223, 4.436], [3.182, 9.744, 11.024], [5.403, 11.362, 6.458], [5.16, 8.571, 3.179], [10.76, 8.746, 8.41], [6.02, 3.408, 5.007]]}}, "run_times": ["melt and quench on a learned NEP in LAMMPS, and an anneal on PET-MAD-S 1.6, 6 runs (100 atoms): 1,056 to 1,418 s each on 4 vCPUs (AMD EPYC).", "r²SCAN+rVV10 relaxation in VASP, 6 runs (100 atoms): 509 to 3,985 s each on 16 vCPUs (AMD EPYC).", "r²SCAN response to a field in VASP, 4 runs (100 atoms): 1,487 to 2,286 s each on 16 vCPUs (AMD EPYC, Intel Xeon).", "r²SCAN+rVV10 force constants in VASP, 4 runs (100 atoms): 617 to 950 s each on 16 vCPUs (AMD EPYC, Intel Xeon).", "r²SCAN+rVV10 elastic constants in VASP, 6 runs (100 atoms): 928 to 2,068 s each on 16 vCPUs (AMD EPYC, Intel Xeon).", "HSE06 levels in VASP, 4 runs (100 atoms): 183 to 237 s each on 16 vCPUs (Intel Xeon).", "r²SCAN optical spectrum in VASP, 4 runs (100 atoms): 468 to 671 s each on 16 vCPUs (AMD EPYC, Intel Xeon)."]}